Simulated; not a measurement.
{"formula": "SrSnO3", "space_group": "Imma", "property": "point defect", "of": {"defect": "Al on Sn's site"}, "method": {"name": "r²SCAN supercell at one k-point, searched from several starting structures in PBEsol, relaxed in VASP, given its energies by single points in our DFT code, corrected for its size, and set against HSE06's band edges, with VASP's changes of energy in a larger supercell of 130 atoms", "program": "VASP 6.6.1 for the supercells' structures, with our DFT code for their energies, our DFT code for the band edges and the permittivity, and pydefect 0.10.1 for the correction", "known_error": "Twenty-four acceptors' levels were 0.26 eV from measured ones on average, and mostly too deep, and localised holes were up to 0.8 eV too deep; formation energies were 0.5 eV off for Schottky and Frenkel pairs, nearly all in halides, and a like calculation of neutral oxygen vacancies was 0.8 eV off; those tests had no larger supercell, with which 21 acceptors' error fell from 0.22 to 0.16 eV. All those tests but the oxygen vacancies' had VASP's energies for the supercells, and not our DFT code's. The cells weren't relaxed again in our DFT code, which would usually change the energies only slightly. A capture's relaxation and emission peak are more sensitive to that."}, "notes": ["Charges from +3 to −1 were calculated, in a supercell of 60 atoms whose images lie 9.9 Å apart. There, at one mean-value k-point, away from Γ, VASP relaxed 31 defect structures with PBEsol, and then, with r²SCAN, the best at each charge that the defect held. A relaxation stops, often at its first step in the second functional, once it is predicted to gain under 4 meV more in the first or 8 meV in the second, and that gain is counted. One that runs out of steps may have up to 50 meV left. The size correction (after Kumagai and Oba) uses a static permittivity of 13 to 22 by axis.", "The remaining notes are on the crystal's structure and ground state.", "The gap in r²SCAN is typically 20 to 30% too narrow, by our tests."], "caution": "Some of these results are doubtful; see the notes after them.", "structure": {"cell": {"a": 5.717, "b": 8.051, "c": 5.763}, "sites": [["Sr", "4e", 0, 0.25, 0.4927], ["Sn", "4a", 0, 0, 0], ["O", "4e", 0, 0.25, 0.9268], ["O", "8g", 0.25, 0.0402, 0.25]], "relaxed_in": "r²SCAN", "starting_structure": "a calculated one from the Materials Project"}, "values": {"host_band_gap_eV": 3.47, "stable_charges": [2, 0, -1], "further_charges_may_be_stable": true, "transition_levels": [{"charges": "+2/0", "above_valence_band_eV": 0.77, "below_conduction_band_eV": 2.7}, {"charges": "0/-1", "above_valence_band_eV": 1.05, "below_conduction_band_eV": 2.42, "kind": "hole localised at the defect"}], "formation_energy_with_fermi_level_at_valence_band_top_eV": {"+2": 0.22, "+1": 1.0, "0": 1.76, "-1": 2.81}, "formation_energy_with_fermi_level_in_mid_gap_eV": 1.08, "growth_for_these_energies": {"favours_the_defect": "most", "chemical_potentials_from_elements_at_0_K_eV": {"Al": -6.96, "Sn": -4.08}, "in_equilibrium_with": ["O₂ gas at 1000 K and 1 bar", "solid Sr₃Sn₂O₇ from the Materials Project", "solid Sr₃Al₄O₉ (structure by analogy)"]}, "unpaired_electrons": {"+2": 1, "0": 1, "-1": 0}, "capture_of_a_carrier": {"charge_before": 0, "captures": "electron", "zero_phonon_line_eV": 2.42, "relaxation_energy_eV": 1.01, "mean_phonon_energy_meV": 54, "huang_rhys_factor": 18.6, "classical_barrier_to_nonradiative_capture_eV": 0.49, "emission_peak_if_radiative_eV": 1.41, "emission_width_at_300_K_eV": 0.62}}, "ground_state": {"method": "r²SCAN", "program": "our DFT code", "energy_above_hull_meV_per_atom": 0, "magnetic_order": "none"}, "notes_on_the_results": {"notes": ["The perfect crystal gains by a distortion that a defect or a carrier set off in another calculation, so it is probably unstable at 0 K, and these numbers are for the undistorted form.", "Aligned by the mean electrostatic potential, HSE06's valence-band top lies 0.81 eV below r²SCAN's, and its conduction-band bottom 0.08 eV above r²SCAN's, whose gap is 2.58 eV with the supercell's settings. These values leave out spin–orbit coupling, which hardly changes the ground state's gap. Unless it is said below, a deep level stays put while those edges move, so its depth changes by that edge's shift.", "The formation energies and levels are from single points in our DFT code with r²SCAN, at the same k-point, on the structures that VASP relaxed: the perfect cell's and the defect's at charges of +3, +2, +1, 0 and −1, and also as the trapped hole distorts it. The elements' energies are our DFT code's too, as the chemical potentials are. The structures, the spins, the orbitals that decide which states count, the changes in the larger supercell and the relaxation that follows a capture are VASP's. So are r²SCAN's own gap and band edges above, and the energy by which the perfect crystal traps a carrier, which therefore compares only roughly with the energies here.", "With r²SCAN, VASP also relaxed the states that are stable or nearly so in a larger supercell, of 130 atoms whose images lie 12.7 Å apart, and corrected them likewise. That changed their energies by +0.11 eV at +2, +0.06 eV at +1, −0.06 eV at 0, 0.00 eV at 0 with the hole trapped, 0.00 eV at 0 with the hole trapped in another way and −0.05 eV at −1. The results include those changes, while the structures, the relaxation that follows a capture and any other state's energy are the first cell's. Counting from the valence-band top, the first cell alone gave (+2/0) at 0.83 eV; (0/−1) at 1.10 eV.", "The level (+2/0) takes more than one electron at once, but there the charge +1 lies 0.01 eV higher, so near that a negative U isn't shown. At the level (0/−1) the hole is localised on a single O (one with 1 Al, 1 Sn and 4 Sr neighbours). Its energy is taken from the orbital that it empties, in the distorted cell with that orbital filled, since r²SCAN would spread it out, and moves with the valence-band top from r²SCAN to HSE06.", "At a charge of −1, it has 6 O at 1.97 Å, where Sn had 6 O at 2.06 Å. At a charge of +2, with one unpaired electron and 71% of the atoms' spin on two O, it has 5 O at 1.76 to 1.98 Å, where Sn had 6 O at 2.06 Å (of which 1 O is now 2.45 Å away), and lies 0.5 Å off the site, and one O atom has moved 1.5 Å off its site, and two O have formed a bond of 1.44 Å. At a charge of 0 the defect has the localised hole. 65% of its orbital is on one O, with 19% in all on two more O nearby. The first O's bond to Al, of 1.97 Å, lengthens by 0.02 Å, its bond to Sn, of 2.08 Å, lengthens by 0.13 Å, and its 4 bonds to Sr, of 2.52 to 3.03 Å, lengthen by between 0.00 and 0.13 Å.", "At a charge of +1 it or the atoms near it can rearrange, but the best such structure that was found misses being stable by 0.01 eV where it comes nearest: it has 6 O at 1.80 to 2.15 Å, where Sn had 6 O at 2.06 Å, and lies 0.3 Å off the site, and one O atom has moved 1.1 Å off its site, and two O have formed a bond of 1.52 Å.", "At a charge of 0 the defect can capture an electron from the conduction-band bottom, which frees 2.42 eV. The atoms then move, by 2.5 amu^½ Å in mass-weighted distance, and give 1.01 eV to phonons, so the emission peaks at 1.41 eV. Of that relaxation, 0.40 eV is the correction for the cell's size, mostly for the ions' polarisation beyond it. The motion and its forces are only those within the cell. By the forces that set off that motion, the phonons' mean energy is 54 meV, and so the Huang–Rhys factor is 19. That makes the band 0.55 eV wide at half its height in the cold, and 0.62 eV at 300 K. The two states' parabolas cross 0.49 eV up, which is the classical barrier to capture without light. Any error in HSE06's gap passes into these energies. Stiff modes rule the phonons' mean energy, so the Huang–Rhys factor is a lower bound. In our tests in GaN, this method's emission peaks were 0.15 to 0.9 eV too low.", "By this method a hole also traps itself in the perfect crystal, by 0.40 eV, so no more than the rest of its depth binds it to the defect.", "With the Fermi level at the valence-band top, the formation energy is 1.63 eV at a charge of +3. By these runs that charge is never stable, and in a larger cell the defect may not keep it.", "O₂ is taken as no richer than at 1000 K and 1 bar, and all else is at 0 K. With the Fermi level less than 0.66 eV below the conduction-band bottom its energy is below zero, so it would form until it had pushed the Fermi level back.", "Only the nearest neighbours are listed, so longer bonds may be left out. HSE06 often makes so wide a gap too narrow, by a few tenths of an eV or, in the widest, by over 2 eV, so levels may lie further from one edge or both than is given, and one just inside the true gap may be missed. The edges' error also passes into the formation energies of charged states, and of those with a shallow or localised carrier.", "Another form of this crystal is 4 meV per atom lower, so this one may be unstable to a distortion that this supercell can't hold."]}, "run_times": {"this_property": ["Our DFT code, r²SCAN single point, 8 runs: from 7 s (10 atoms, 4×4×4 k-mesh) to 55 s (60 atoms, 1 k-point, charged cell) on 4 vCPUs, summing to 3.7 min.", "Our DFT code, HSE06 single point with band energies (10 atoms, 4×4×4 k-mesh, bands at 1 k-point): 32 s on 16 vCPUs (AMD EPYC).", "Our DFT code, r²SCAN single point with band energies, 2 runs (10 atoms, 5×5×5 k-mesh): 5 s (bands at 16 k-points) and 8 s (bands at 4 k-points) on 4 vCPUs.", "Our DFT code, r²SCAN DFPT Γ-point phonons, permittivity and Born charges with their ground state (10 atoms, 5×5×5 k-mesh, further k-points of its own for the field's response): 25 s on 16 vCPUs (AMD EPYC).", "pydefect, finite-size charge corrections, 43 runs: 2 to 4 s each on 4 vCPUs (AMD EPYC), summing to 1.9 min.", "Its runs, timed or not, include those on the perfect crystal, and any on an element, but not those behind its hull of competing phases."]}}